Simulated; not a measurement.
{"formula": "LaFe2Al5", "space_group": "Immm", "property": "plasma frequency and Fermi velocity", "method": {"name": "r²SCAN", "program": "The DFT code and BoltzTraP2 26.3.1", "known_error": "In our tests on 28 metals, its plasma frequencies missed the measured ones by 13% in the median and were mostly too high, most of all in the magnets Fe and FeSn, at 1.7 and 2.6 times the measured."}, "notes": ["BoltzTraP2 interpolated the bands from 875 irreducible k-points. The sums over the Fermi surface are at 300 K, without spin–orbit coupling. The plasma frequency is Drude's, unscreened. All electrons are taken to have one mean free path λ, which isn't calculated. Correlations that make electrons heavier are left out.", "These are the figures of the magnetic order that is given, and can change much with that order.", "The remaining notes are on the crystal's structure and ground state.", "r²SCAN puts the magnetic metals Cr, Fe and Co too low in energy beside many of their compounds, so one that has been made can seem unstable, most of all where that element is among its competing phases.", "r²SCAN can give a metal moments that are too large, or that the real one lacks, and can choose the wrong order."], "values": {"plasma_frequency_eV": 2.66, "rms_fermi_velocity_1e5_m_per_s": 3.48, "resistivity_times_mean_free_path_1e-16_ohm_m2": 25.8, "lowest_plasma_frequency_eV": 2.14, "highest_plasma_frequency_eV": 3.17, "resistivity_times_mean_free_path_along_best_axis_1e-16_ohm_m2": 18.4, "resistivity_times_mean_free_path_along_worst_axis_1e-16_ohm_m2": 39.9}, "structure": {"cell": {"a": 3.964, "b": 7.291, "c": 9.743}, "sites": [["La", "2a", 0, 0, 0], ["Fe", "4j", 0.5, 0, 0.2583], ["Al", "2d", 0.5, 0, 0.5], ["Al", "8l", 0, 0.1869, 0.3404]], "relaxed_in": "r²SCAN", "starting_structure": "a calculated one from the Alexandria database"}, "ground_state": {"method": "r²SCAN", "program": "dft", "energy_above_hull_meV_per_atom": 83, "magnetic_order": "antiferromagnetic"}, "notes_on_the_results": {"notes": ["The plasma frequency is 3.17 eV along a, 2.57 along b and 2.14 along c, with a root mean square of 2.66. On their own k-mesh, these sums have 0.39 states per eV and atom at the Fermi level.", "The resistivity times λ is 18.4 × 10⁻¹⁶ Ω m² along a, 27.1 along b and 39.9 along c, with a harmonic mean of 25.8."]}, "run_times": {"this_property": ["r²SCAN single point with band energies, 8 runs (16 atoms, 320 k-points, spin-polarised): from 21 s (bands at 60 k-points) to 49 s (bands at 320 k-points) on 16 vCPUs (AMD EPYC), summing to 4.8 min.", "BoltzTraP2, band interpolation and Boltzmann transport, 4 runs (16 atoms): from 3 s (18 bands, 60 irreducible k-points) to 10 s (20 bands, 875 irreducible k-points) on 4 vCPUs (Intel Xeon), summing to 23 s.", "Together these used 79 vCPU-minutes."]}}